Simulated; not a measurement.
{"formula": "Pb4Hf2Nb2O13", "space_group": "P1", "property": "relaxed structure and formation energy", "method": {"name": "r²SCAN", "program": "dft", "known_error": "On oxides and halides in our tests, it missed measured formation enthalpies by 0.07 eV per atom and volumes by 1% on average. Its competing phases and elements may have used any of our builds. Put on one zero, their energies agreed within 0.13 meV per atom in nine of ten, but about one magnetic run in fifty ended in another state."}, "notes": ["A learned potential took the relaxation's first steps, and DFT finished it. No distortion of lower symmetry was looked for, except any that an order of spins or orbitals brings, so the crystal may be unstable against one.", "The values with spin–orbit coupling rest on a further run, with no atom moved. All the others leave it out. In our tests on four compounds of Pb, formation energies lay 0.12 eV per atom below measured enthalpies on average without the coupling, and 0.03 below with it.", "The hull is built from a list of measured and predicted phases of these elements, in the same method. Most of those were relaxed by a learned potential and then loosely by DFT, which in a few left the potential's cell as it was.", "In our tests the cohesive energies of 22 transition metals missed by 0.4 eV per atom on average, and a compound carries its elements' errors in proportion.", "Without spin–orbit coupling, which lowers free atoms of Tl, Pb, Bi and Po, the cohesive energy is too high.", "A label such as Pb1 counts that element's sites, in the structure's order.", "The formation energy is relative to fcc Pb, hcp Hf, bcc Nb and O₂ molecules.", "Our list of phases has no other structure of this formula, so none was compared.", "The gap in r²SCAN is typically 20 to 30% too narrow, by our tests.", "With spin–orbit coupling a gap in r²SCAN is usually too narrow, so it needn't be nearer the real one than the gap without."], "values": {"formation_energy_eV_per_atom": -2.591, "energy_above_hull_meV_per_atom": 0, "cohesive_energy_eV_per_atom": 6.11, "band_gap_eV": 2.21, "gap_is_direct": false, "least_direct_gap_eV": 2.57, "density_g_per_cm3": 8.45, "volume_Å3_per_atom": 14.78, "magnetic_order": "none", "formation_energy_with_spin_orbit_eV_per_atom": -2.534, "band_gap_with_spin_orbit_eV": 2.1, "least_direct_gap_with_spin_orbit_eV": 2.45, "dimensions_of_bonding": 3, "is_polar": true, "nearest_neighbours_Å": {"Nb–O": 1.87, "Hf–O": 2.05, "Pb–O": 2.3}, "neighbours": {"Pb1 and Pb3": "5 O (3 at 2.30 to 2.40 and 2 at 2.74 to 2.78 Å) [2 more O at 3.05 to 3.10 Å]", "Pb2": "6 O at 2.37 to 2.95 Å [1 more O at 3.05 Å]", "Pb4": "6 O (4 at 2.32 to 2.59 and 2 at 2.90 to 2.93 Å) [1 more O at 3.07 Å]", "Hf1 and Hf2": "6 O at 2.05 to 2.10 Å [HfO₆ octahedron, angles 83 to 95°]", "Nb1 and Nb2": "6 O at 1.87 to 2.21 Å [NbO₆ octahedron, uneven bonds, angles 81 to 97°]", "O1, O7 and O12": "1 Nb at 2.04 to 2.05 Å, 1 Hf at 2.08 to 2.09 Å (Nb–O–Hf 133 to 134°) and 2 Pb (1 at 2.38 to 2.40 and 1 at 2.83 to 2.93 Å)", "O2": "2 Hf at 2.05 Å (135° apart) and 1 Pb at 2.37 Å", "O3 and O11": "2 Nb (1 at 1.87 to 1.88 and 1 at 2.19 to 2.21 Å) (140 to 141° apart) and 2 Pb at 2.74 to 2.78 Å", "O4, O5, O10 and O13": "1 Nb at 1.93 to 2.00 Å, 1 Hf at 2.08 to 2.10 Å (Nb–O–Hf 136 to 142°) and 1 Pb at 2.40 to 2.59 Å", "O6": "1 Nb at 1.93 Å, 1 Hf at 2.09 Å (Nb–O–Hf 143°) and 1 Pb at 2.70 Å", "O8": "4 Pb at 2.30 to 2.37 Å", "O9": "2 Hf at 2.08 Å (132° apart) and 2 Pb at 2.32 and 2.95 Å"}, "shortest_distances_of_other_pairs_Å": {"Pb–Hf": 3.51, "Pb–Nb": 3.72, "Pb–Pb": 3.76, "Hf–Nb": 3.78, "Hf–Hf": 3.79, "Nb–Nb": 3.82}, "lowest_mixture_of_other_formulas": [{"formula": "Pb14Nb10O39", "space_group": "Amm2", "share_of_atoms": 0.6, "formation_energy_eV_per_atom": -2.252, "structure_is_from": "the Materials Project"}, {"formula": "HfO2", "space_group": "P2_1/c", "share_of_atoms": 0.286, "formation_energy_eV_per_atom": -3.802, "structure_is_from": "the Materials Project"}, {"formula": "PbO", "space_group": "P4/nmm", "share_of_atoms": 0.114, "formation_energy_eV_per_atom": -1.248, "structure_is_from": "the Materials Project"}], "energy_above_that_mixture_meV_per_atom": -11}, "structure": {"cell": {"a": 7.582, "b": 7.588, "c": 7.588, "alpha": 89.53, "beta": 60.09, "gamma": 60.01}, "sites": [["Pb", "1a", 0, 0, 0], ["Pb", "1a", 0.0384, 0.9288, 0.4755], ["Pb", "1a", 0.498, 0.0012, 0.0036], ["Pb", "1a", 0.5587, 0.4657, 0.9226], ["Hf", "1a", 0.0427, 0.4603, 0.4602], ["Hf", "1a", 0.5445, 0.4576, 0.4581], ["Nb", "1a", 0.0287, 0.4815, 0.9664], ["Nb", "1a", 0.5244, 0.9692, 0.4833], ["O", "1a", 0.1821, 0.375, 0.1355], ["O", "1a", 0.272, 0.5523, 0.4099], ["O", "1a", 0.2959, 0.1428, 0.7705], ["O", "1a", 0.2944, 0.5122, 0.782], ["O", "1a", 0.3166, 0.1387, 0.3783], ["O", "1a", 0.4159, 0.7817, 0.5188], ["O", "1a", 0.6828, 0.1338, 0.378], ["O", "1a", 0.7755, 0.0938, 0.8525], ["O", "1a", 0.7783, 0.3963, 0.5534], ["O", "1a", 0.7938, 0.7872, 0.5213], ["O", "1a", 0.7975, 0.7713, 0.1407], ["O", "1a", 0.8116, 0.3745, 0.1328], ["O", "1a", 0.915, 0.5135, 0.7829]], "relaxed_in": "r²SCAN", "before_relaxation": {"source": "a guess, made by putting other elements into another crystal's structure, and relaxing or resizing it with learned potentials", "space_group": "P1", "cell": {"a": 7.572, "b": 7.581, "c": 7.583, "alpha": 89.54, "beta": 60.11, "gamma": 60.05}, "sites": [["Pb", "1a", 0, 0, 0], ["Pb", "1a", 0.0448, 0.928, 0.4724], ["Pb", "1a", 0.4983, 0.0016, 0.0021], ["Pb", "1a", 0.5529, 0.4673, 0.9221], ["Hf", "1a", 0.0461, 0.4609, 0.4588], ["Hf", "1a", 0.547, 0.4594, 0.4582], ["Nb", "1a", 0.0294, 0.4829, 0.9658], ["Nb", "1a", 0.5273, 0.9711, 0.4824], ["O", "1a", 0.1884, 0.3768, 0.1329], ["O", "1a", 0.2764, 0.553, 0.4075], ["O", "1a", 0.2995, 0.1448, 0.769], ["O", "1a", 0.2994, 0.5137, 0.7822], ["O", "1a", 0.3196, 0.1385, 0.3769], ["O", "1a", 0.4182, 0.7833, 0.5184], ["O", "1a", 0.6859, 0.1351, 0.3759], ["O", "1a", 0.777, 0.0939, 0.8503], ["O", "1a", 0.782, 0.3971, 0.5524], ["O", "1a", 0.7971, 0.7879, 0.5196], ["O", "1a", 0.8013, 0.7727, 0.1392], ["O", "1a", 0.8166, 0.3767, 0.133], ["O", "1a", 0.9186, 0.5166, 0.7815]]}}, "notes_on_the_results": {"notes": ["Through its 5 to 6 O, each Pb shares edges with 1 to 3 Pb, 1 to 3 Hf and 1 to 2 Nb, and corners with 0 to 3 Pb (Pb–O–Pb 86 to 111°), 0 to 2 Hf and 0 to 2 Nb. Through its 6 O, Hf1 shares edges with 3 Pb, and corners with 2 Pb, 2 Hf (Hf–O–Hf 132 to 135°) and 4 Nb. Through its 6 O, Hf2 shares edges with 4 Pb, and corners with 1 Pb, 2 Hf (Hf–O–Hf 132 to 135°) and 4 Nb. Through its 6 O, Nb1 shares edges with 4 Pb, and corners with 2 Pb, 4 Hf and 2 Nb (Nb–O–Nb 140 to 141°). Through its 6 O, Nb2 shares edges with 3 Pb, and corners with 3 Pb, 4 Hf and 2 Nb (Nb–O–Nb 140 to 141°).", "The relaxed crystal is itself among the listed phases, one built by analogy with a form of Pb₄Hf₂Sb₂O₁₃.", "No moments survive from a start with parallel spins.", "The band gap is indirect, from the zone-boundary point k = (0.5, 0, 0.5) to Γ. The least direct gap lies at Γ. Here k is in the reciprocal axes of the conventional cell."]}, "run_times": {"relaxation_and_ground_state": ["The learned potential PET-MAD, first guess at the structure, which DFT may not use (21 atoms): 13 s on 4 vCPUs (AMD EPYC).", "r²SCAN single point (21 atoms, 3×3×3 k-mesh, spin-polarised): 23 s on 16 vCPUs (Intel Xeon).", "r²SCAN single point (21 atoms, 3×3×3 k-mesh): 30 s on 4 vCPUs (Intel Xeon).", "r²SCAN relaxation, 2 runs (21 atoms): 28 s (3×3×3 k-mesh, 10 steps) and 41 s (5×5×5 k-mesh, 2 steps) on 16 vCPUs (Intel Xeon).", "r²SCAN single point with band energies, 2 runs (21 atoms, 3×3×3 k-mesh): 16 s (bands at 37 k-points) and 31 s (bands at 113 k-points) on 16 vCPUs (Intel Xeon).", "r²SCAN+SOC single point with band energies, 2 runs (21 atoms, 3×3×3 k-mesh): 28 s (with a search for the band edges over many further k-points) and 40 s (bands at 12 k-points) on 16 vCPUs (Intel Xeon).", "Together these used 58 vCPU-minutes."]}}